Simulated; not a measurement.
{"formula": "YMn4S8", "space_group": "R-3m", "property": "Bader charges", "method": {"name": "r²SCAN, with Bader's analysis of the density", "program": "our DFT code", "known_error": "In our tests on over 100 crystals, our DFT code's and VASP's mean charges of an element differed by 0.01 e in the median, and by about 0.3 e at most, in perchlorates, where our DFT code's match a calculation with all the electrons."}, "notes": ["Sites are numbered by element in the order of the structure's list, and are given only where an element's atoms differ by 0.05 e or more.", "A Bader charge is not an oxidation state: in a salt it's usually smaller, and in an alloy it also counts how the atoms share the space.", "Our own script averages the atoms' charges, and gives any maximum of the density on a bond between two like atoms of a non-metal or metalloid to those atoms.", "Electrons between the atoms, as in an electride, count as an atom's unless the density has a maximum there.", "The remaining notes are on the crystal's structure and ground state.", "Without a U, r²SCAN can turn an insulating sulfide or selenide with moments into a metal, as r²SCAN did GaV₄S₈ in our tests, though most such metals had no gap in HSE06 either.", "r²SCAN can give a metal moments that are too large, or that the real one lacks, and can choose the wrong order."], "caution": "The crystal's structure or ground state is in some doubt; see the notes after the results.", "structure": {"cell": {"a": 7.036, "c": 19.077}, "sites": [["Y", "3a", 0, 0, 0], ["Mn", "3b", 0, 0, 0.5], ["Mn", "9d", 0.5, 0, 0.5], ["S", "6c", 0, 0, 0.234], ["S", "18h", 0.1623, 0.8377, 0.0964]], "relaxed_in": "r²SCAN", "starting_structure": "a calculated one from the Alexandria database"}, "values": {"mean_charges_e": {"Y": 2.05, "Mn": 1.34, "S": -0.93}, "charges_of_unlike_sites_e": {"S1": -0.77, "S2": -0.98}, "mean_basin_volumes_Å3": {"Y": 14.6, "Mn": 9.7, "S": 27.3}}, "ground_state": {"method": "r²SCAN", "program": "our DFT code", "energy_above_hull_meV_per_atom": 66, "magnetic_order": "ferrimagnetic", "kind_of_order_is_decided_in_this_method": false}, "notes_on_the_results": {"notes": ["The remaining notes are on the crystal's structure and ground state.", "The magnetic order is undecided, since the lowest states are too close to rank with confidence.", "The Mn ions lie on a symmetry axis and, by a rough count from the net moment, may have their d level partly filled, and no run started from a Jahn–Teller distortion that alternates from ion to ion. So r²SCAN could have missed a gap that needs such a distortion, or an order of the orbitals or charges."]}, "run_times": {"this_property": ["Our DFT code, r²SCAN single point with Bader charges (13 atoms, 7×7×7 k-mesh, spin-polarised): 30 s on 16 vCPUs (AMD EPYC)."]}}